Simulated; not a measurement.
{"formula": "IrSbSe4", "space_group": "C2/m", "property": "large polarons", "method": {"name": "r²SCAN+rVV10, by Fröhlich's model and Feynman's solution of it, from the band masses, the Born charges and the vibrations at Γ, with the response to a field in r²SCAN", "program": "dft", "known_error": "In our tests on six simple semiconductors and halides, the electrons' coupling lay within 20% of the value that follows from measurements in five (listed by Devreese, arXiv:cond-mat/0004497) and was half of it in CuCl (whose measured phonon we took from memory), and holes, edges of d or f bands and compounds of Pb, Bi or Po weren't tested."}, "notes": ["Spin–orbit coupling is left out. Where an edge is made of the levels of Ir or Sb or Se, other than s levels, it can change that carrier's mass severalfold, and the other values change with the mass.", "Masses are in electron masses, at the polar phonons' energy from each band edge, and α is the Fröhlich coupling. The model leaves out short-range forces, which can trap a carrier whatever its α.", "Here k is in the reciprocal vectors of the cell that is given.", "The remaining notes are on the crystal's structure and ground state.", "Without spin–orbit coupling, a narrow gap in r²SCAN+rVV10 of a compound of Sb, Te, Hg or Tl can be too wide as well as too narrow."], "caution": "Some of these results are doubtful; see the notes after them.", "values": {"electron_frohlich_coupling": null, "electron_polaron_binding_meV": null, "electron_polaron_mass_m_e": null, "hole_frohlich_coupling": 0.473, "hole_polaron_binding_meV": 9.1, "hole_polaron_mass_m_e": 0.53, "mean_longitudinal_polar_phonon_meV": 19}, "structure": {"cell": {"a": 13.192, "b": 3.764, "c": 6.516, "beta": 117.69}, "sites": [["Ir", "2a", 0, 0, 0], ["Sb", "2d", 0, 0.5, 0.5], ["Se", "4i", 0.1271, 0, 0.8128], ["Se", "4i", 0.3846, 0, 0.742]], "relaxed_in": "r²SCAN+rVV10", "starting_structure": "a calculated one from the Alexandria database"}, "ground_state": {"method": "r²SCAN+rVV10", "program": "dft", "energy_above_hull_meV_per_atom": 0, "magnetic_order": "none"}, "notes_on_the_results": {"notes": ["ε∞ is 13.35 and ε₀ is 17.7, and 1/ε∞ − 1/ε₀, as a mean over directions, is 0.0170. The longitudinal polar modes that screen most lie between 12 and 29 meV.", "Electrons, at the zone-boundary point k = (1, 0, −0.5): the conductivity mass is 0.35, and α uses ⟨√m⟩² = 0.39. Summed over the polar modes, α is 0.27, and with a mean phonon of 19 meV the length √(ħ/2mω) is 22.7 Å. The polaron is bound by 5.2 meV, and its mass is 0.37. With the band's anisotropy, the coupling adds to the polaron's mass, to first order, as α = 0.34 would in a round band. By direction and band, the masses run from about 0.19 to 0.82 or more, so one mass stands for them only roughly. None of these numbers for the electrons counts as a value, since in r²SCAN+rVV10 another valley at a point near k = (1, 0.43, 0), or a flat stretch of the band, lies within 0.05 eV of their edge, and the model leaves that out.", "Holes, at Γ: the conductivity mass is 0.46, and α uses ⟨√m⟩² = 0.85. Summed over the polar modes, α is 0.47, and with a mean phonon of 19 meV the length √(ħ/2mω) is 15.2 Å. The polaron is bound by 9.1 meV, and its mass is 0.53. With the band's anisotropy, the coupling adds to the polaron's mass, to first order, as α = 0.82 would in a round band. By direction and band, the masses run from about 0.14 to 7.9 or more, so one mass stands for them only roughly. Another valley at the zone-boundary point k = (1, 0, 0), 0.09 eV further from the gap, is left out.", "Each band within 0.12 eV of an edge is calculated out to 0.4 Å⁻¹ from it, and interpolated smoothly between the calculated directions. The conductivity mass is from the carriers' mean squared speed in those bands, by Boltzmann's weights. Their kT is set to two fifths of the phonons' energy, so that a parabolic band's current would be carried at that energy.", "For the coupling and the range of masses, a band is taken as a parabola in each direction, which understates α and the polaron's mass where it flattens further out. Where it doesn't reach the phonons' energy, the parabola is fitted where it comes nearest to that, and is rough. In the coupling, a split-off band counts by its Boltzmann factor at 300 K, or is left out if it's over 0.04 eV away and flat in some direction. A polaron's mass is the conductivity mass times the factor that Feynman's whole solution gives for the ellipsoid that best fits its band.", "With so narrow a calculated gap, ε∞ and a light band's mass can be far off, and the polarons' values with them."]}, "run_times": {"this_property": ["r²SCAN+rVV10 finite-difference Γ-point phonons with their ground state (6 atoms, 160 k-points): 42 s on 16 vCPUs (AMD EPYC).", "r²SCAN DFPT permittivity and Born charges with their ground state (6 atoms, 160 k-points, 640-point k-mesh for the density and further k-points of its own for the field's response): 78 s on 16 vCPUs (AMD EPYC).", "r²SCAN+rVV10 single point with band energies, 8 runs (6 atoms, 160 k-points): from 8 s (bands at 15 k-points) to 15 s (bands at 105 k-points) on 4 vCPUs (AMD EPYC), summing to 86 s.", "r²SCAN+rVV10 single point with band energies (6 atoms, 160 k-points, bands at 169 k-points): 30 s on 4 vCPUs (Intel Xeon).", "Together these used 40 vCPU-minutes."]}}